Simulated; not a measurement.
{"material": "amorphous Y₀.₇Sr₀.₃O₁.₃₅ on 4H-SiC", "family": "amorphous insulators on GaN and silicon carbide", "design": {"channel": "4H-SiC", "host": "Y", "guest": "Sr", "share": 0.3, "nitrogen": 0}, "what": "one periodic stack of amorphous Y₀.₇Sr₀.₃O₁.₃₅ and 4H-SiC(0001), with two interfaces", "formula": "Sr12Y28C120H24O66Si120", "method": "Quenched from the melt with the learned potential PET-MAD, and partly relaxed in r²SCAN with the channel's inner planes held. The barriers use this stack's line-up, HSE06 edges for the channel, and dielectric-dependent PBE0 edges for the vibrating glass. The channel is two mirrored halves, whose backs are capped with hydrogen and face each other across a gap.", "check_against_measurements": {"summary": "Barriers for holes were compared with 18 photoemission values from three groups, mostly of simple oxides on GaN. A change of insulator within one group's values was 0.63 eV off, against 1.03 eV for predicting no change, but among the metal oxides alone it was hardly better than predicting no change. Barriers for electrons failed the same check (1.6 eV off, no better than no change), and oxynitrides, the interface's own dipole and the other properties are unchecked.", "properties": {"barrier for holes": {"bar": "missed, with an error in a change of 0.63 eV, where 0.5 was allowed and predicting no change gives 1.03", "least_change_taken_as_resolved": "0.65 eV"}}, "failed": {"barrier for electrons": "an error in a change of 1.63 eV, against a bar of 0.50 and 1.60 for predicting no change"}}, "known_limit": "Against 12 measured cases on GaN and SiC, ten of this method's conduction edges were within about 0.8 eV, as often high as low. MgO's was about 3 eV too low, and that of an oxide of Al and Ti 1.5 eV too high. So a change in the barrier for electrons between insulators was no better than predicting none.", "caveats": ["By our own rule, a cell is partly crystallised if its cations' strongest Bragg peak is over half a perfect crystal's. Glassy ones have 0.15 to 0.4 of it, and some lie between.", "The hybrid's gaps of these glasses can miss those of real films by about 2 eV either way. Silica's is 9.9 eV against a measured 8.9 (Afanas'ev and Stesmans, 2000), and MgO's barriers on GaN are 2.3 eV for holes and 0.1 for electrons, against a measured 1.2 and 2.8 (Supardan and colleagues, 2019)."], "quench_ps": 13.8, "partly_crystallised": false, "strongest_bragg_peak_of_the_cations": 0.393, "barriers_ev": {"electrons": 0.59, "holes": 1.639}, "r2scan_gap_at_one_k_point_ev": 0.95, "largest_force_left_ev_angstrom": 0.087, "structure_from_learned_potential": {"lattice_angstrom": [[9.228, 5.328, 0.0], [-9.228, 5.328, 0.0], [0.0, 0.0, 47.713]], "sites_fractional": [["Si", 0.0011, 0.5006, 0.5738], ["Si", 0.1697, 0.8357, 0.5736], ["Si", 0.0046, 0.0011, 0.5747], ["Si", 0.1723, 0.3349, 0.5735], ["Si", 0.332, 0.6701, 0.5744], ["Si", 0.336, 0.164, 0.5761], ["Si", 0.4988, 0.5053, 0.5764], ["Si", 0.6667, 0.838, 0.5751], ["Si", 0.5046, 0.0046, 0.5752], ["Si", 0.6673, 0.3444, 0.5747], ["Si", 0.8376, 0.6731, 0.5747], ["Si", 0.8404, 0.1696, 0.5745], ["C", 0.1655, 0.6673, 0.5608], ["C", 0.3378, 0.0013, 0.5613], ["C", 0.1709, 0.1669, 0.5615], ["C", 0.3358, 0.5045, 0.5613], ["C", 0.5011, 0.8371, 0.5615], ["C", 0.4984, 0.337, 0.5624], ["C", 0.6678, 0.6698, 0.5625], ["C", 0.836, 0.0021, 0.5617], ["C", 0.6719, 0.1741, 0.563], ["C", 0.8357, 0.5047, 0.5614], ["C", 0.003, 0.8356, 0.5609], ["C", 0.0034, 0.335, 0.5612], ["Si", 0.1664, 0.6666, 0.5214], ["Si", 0.3342, 0.0003, 0.5217], ["Si", 0.1677, 0.1664, 0.5219], ["Si", 0.3342, 0.5009, 0.5217], ["Si", 0.5, 0.8341, 0.5218], ["Si", 0.4992, 0.334, 0.5222], ["Si", 0.6665, 0.667, 0.5222], ["Si", 0.8337, 0.0003, 0.5218], ["Si", 0.6675, 0.168, 0.5222], ["Si", 0.8336, 0.5009, 0.5216], ["Si", 0.0003, 0.8336, 0.5215], ["Si", 0.0004, 0.3334, 0.5215], ["C", 0.1667, 0.5, 0.5085], ["C", 0.3333, 0.8333, 0.5085], ["C", 0.1667, 1.0, 0.5085], ["C", 0.3333, 0.3333, 0.5085], ["C", 0.5, 0.6667, 0.5085], ["C", 0.5, 0.1667, 0.5085], ["C", 0.6667, 0.5, 0.5085], ["C", 0.8333, 0.8333, 0.5085], ["C", 0.6667, 1.0, 0.5085], ["C", 0.8333, 0.3333, 0.5085], ["C", 0.0, 0.6667, 0.5085], ["C", 0.0, 0.1667, 0.5085], ["Si", 0.1667, 0.5, 0.4688], ["Si", 0.3333, 0.8333, 0.4688], ["Si", 0.1667, 1.0, 0.4688], ["Si", 0.3333, 0.3333, 0.4688], ["Si", 0.5, 0.6667, 0.4688], ["Si", 0.5, 0.1667, 0.4688], ["Si", 0.6667, 0.5, 0.4688], ["Si", 0.8333, 0.8333, 0.4688], ["Si", 0.6667, 1.0, 0.4688], ["Si", 0.8333, 0.3333, 0.4688], ["Si", 0.0, 0.6667, 0.4688], ["Si", 0.0, 0.1667, 0.4688], ["C", 0.1667, 0.6667, 0.4556], ["C", 0.3333, 0.0, 0.4556], ["C", 0.1667, 0.1667, 0.4556], ["C", 0.3333, 0.5, 0.4556], ["C", 0.5, 0.8333, 0.4556], ["C", 0.5, 0.3333, 0.4556], ["C", 0.6667, 0.6667, 0.4556], ["C", 0.8333, 0.0, 0.4556], ["C", 0.6667, 0.1667, 0.4556], ["C", 0.8333, 0.5, 0.4556], ["C", 0.0, 0.8333, 0.4556], ["C", 0.0, 0.3333, 0.4556], ["Si", 0.1667, 0.6667, 0.416], ["Si", 0.3333, 0.0, 0.416], ["Si", 0.1667, 0.1667, 0.416], ["Si", 0.3333, 0.5, 0.416], ["Si", 0.5, 0.8333, 0.416], ["Si", 0.5, 0.3333, 0.416], ["Si", 0.6667, 0.6667, 0.416], ["Si", 0.8333, 0.0, 0.416], ["Si", 0.6667, 0.1667, 0.416], ["Si", 0.8333, 0.5, 0.416], ["Si", 0.0, 0.8333, 0.416], ["Si", 0.0, 0.3333, 0.416], ["C", 1.0, 0.5, 0.403], ["C", 0.1667, 0.8333, 0.403], ["C", 0.0, 0.0, 0.403], ["C", 0.1667, 0.3333, 0.403], ["C", 0.3333, 0.6667, 0.403], ["C", 0.3333, 0.1667, 0.403], ["C", 0.5, 0.5, 0.403], ["C", 0.6667, 0.8333, 0.403], ["C", 0.5, 1.0, 0.403], ["C", 0.6667, 0.3333, 0.403], ["C", 0.8333, 0.6667, 0.403], ["C", 0.8333, 0.1667, 0.403], ["Si", 1.0, 0.5, 0.3633], ["Si", 0.1667, 0.8333, 0.3633], ["Si", 0.0, 0.0, 0.3633], ["Si", 0.1667, 0.3333, 0.3633], ["Si", 0.3333, 0.6667, 0.3633], ["Si", 0.3333, 0.1667, 0.3633], ["Si", 0.5, 0.5, 0.3633], ["Si", 0.6667, 0.8333, 0.3633], ["Si", 0.5, 1.0, 0.3633], ["Si", 0.6667, 0.3333, 0.3633], ["Si", 0.8333, 0.6667, 0.3633], ["Si", 0.8333, 0.1667, 0.3633], ["C", 0.1667, 0.6667, 0.3501], ["C", 0.3333, 0.0, 0.3501], ["C", 0.1667, 0.1667, 0.3501], ["C", 0.3333, 0.5, 0.3501], ["C", 0.5, 0.8333, 0.3501], ["C", 0.5, 0.3333, 0.3501], ["C", 0.6667, 0.6667, 0.3501], ["C", 0.8333, 0.0, 0.3501], ["C", 0.6667, 0.1667, 0.3501], ["C", 0.8333, 0.5, 0.3501], ["C", 0.0, 0.8333, 0.3501], ["C", 0.0, 0.3333, 0.3501], ["H", 0.1667, 0.6667, 0.3276], ["H", 0.3333, 0.0, 0.3276], ["H", 0.1667, 0.1667, 0.3276], ["H", 0.3333, 0.5, 0.3276], ["H", 0.5, 0.8333, 0.3276], ["H", 0.5, 0.3333, 0.3276], ["H", 0.6667, 0.6667, 0.3276], ["H", 0.8333, 0.0, 0.3276], ["H", 0.6667, 0.1667, 0.3276], ["H", 0.8333, 0.5, 0.3276], ["H", 0.0, 0.8333, 0.3276], ["H", 0.0, 0.3333, 0.3276], ["Si", 0.9988, 0.4974, 0.997], ["Si", 0.166, 0.8389, 0.9987], ["Si", 0.9947, 0.9966, 0.9994], ["Si", 0.1684, 0.3347, 0.9998], ["Si", 0.3307, 0.6634, 0.0081], ["Si", 0.3349, 0.1699, 0.9984], ["Si", 0.5034, 0.5093, 0.9987], ["Si", 0.6688, 0.8353, 0.0094], ["Si", 0.4969, 0.9975, 0.9981], ["Si", 0.6674, 0.3325, 0.9981], ["Si", 0.8373, 0.6662, 0.998], ["Si", 0.8317, 0.1676, 0.997], ["C", 0.1653, 0.6676, 0.0121], ["C", 0.3344, 0.0024, 0.0125], ["C", 0.1649, 0.1654, 0.0124], ["C", 0.3352, 0.4998, 0.0144], ["C", 0.4987, 0.832, 0.0139], ["C", 0.5017, 0.3391, 0.0118], ["C", 0.6711, 0.6688, 0.0134], ["C", 0.8328, 0.0042, 0.0139], ["C", 0.6645, 0.1639, 0.012], ["C", 0.835, 0.4999, 0.0122], ["C", 0.9984, 0.8325, 0.0132], ["C", 0.9993, 0.333, 0.012], ["Si", 0.165, 0.6664, 0.053], ["Si", 0.3337, 0.0016, 0.0521], ["Si", 0.1663, 0.1658, 0.0521], ["Si", 0.3334, 0.4987, 0.0539], ["Si", 0.4997, 0.8341, 0.0544], ["Si", 0.5003, 0.334, 0.0518], ["Si", 0.6681, 0.6658, 0.0535], ["Si", 0.8345, 0.0021, 0.0536], ["Si", 0.6663, 0.1669, 0.0518], ["Si", 0.8339, 0.4997, 0.0518], ["Si", 0.0001, 0.8333, 0.0524], ["Si", 0.9988, 0.333, 0.0518], ["C", 0.1667, 0.5, 0.0659], ["C", 0.3333, 0.8333, 0.0659], ["C", 0.1667, 1.0, 0.0659], ["C", 0.3333, 0.3333, 0.0659], ["C", 0.5, 0.6667, 0.0659], ["C", 0.5, 0.1667, 0.0659], ["C", 0.6667, 0.5, 0.0659], ["C", 0.8333, 0.8333, 0.0659], ["C", 0.6667, 1.0, 0.0659], ["C", 0.8333, 0.3333, 0.0659], ["C", 0.0, 0.6667, 0.0659], ["C", 0.0, 0.1667, 0.0659], ["Si", 0.1667, 0.5, 0.1055], ["Si", 0.3333, 0.8333, 0.1055], ["Si", 0.1667, 1.0, 0.1055], ["Si", 0.3333, 0.3333, 0.1055], ["Si", 0.5, 0.6667, 0.1055], ["Si", 0.5, 0.1667, 0.1055], ["Si", 0.6667, 0.5, 0.1055], ["Si", 0.8333, 0.8333, 0.1055], ["Si", 0.6667, 1.0, 0.1055], ["Si", 0.8333, 0.3333, 0.1055], ["Si", 0.0, 0.6667, 0.1055], ["Si", 0.0, 0.1667, 0.1055], ["C", 0.1667, 0.6667, 0.1188], ["C", 0.3333, 0.0, 0.1188], ["C", 0.1667, 0.1667, 0.1188], ["C", 0.3333, 0.5, 0.1188], ["C", 0.5, 0.8333, 0.1188], ["C", 0.5, 0.3333, 0.1188], ["C", 0.6667, 0.6667, 0.1188], ["C", 0.8333, 0.0, 0.1188], ["C", 0.6667, 0.1667, 0.1188], ["C", 0.8333, 0.5, 0.1188], ["C", 0.0, 0.8333, 0.1188], ["C", 0.0, 0.3333, 0.1188], ["Si", 0.1667, 0.6667, 0.1583], ["Si", 0.3333, 0.0, 0.1583], ["Si", 0.1667, 0.1667, 0.1583], ["Si", 0.3333, 0.5, 0.1583], ["Si", 0.5, 0.8333, 0.1583], ["Si", 0.5, 0.3333, 0.1583], ["Si", 0.6667, 0.6667, 0.1583], ["Si", 0.8333, 0.0, 0.1583], ["Si", 0.6667, 0.1667, 0.1583], ["Si", 0.8333, 0.5, 0.1583], ["Si", 0.0, 0.8333, 0.1583], ["Si", 0.0, 0.3333, 0.1583], ["C", 1.0, 0.5, 0.1714], ["C", 0.1667, 0.8333, 0.1714], ["C", 0.0, 0.0, 0.1714], ["C", 0.1667, 0.3333, 0.1714], ["C", 0.3333, 0.6667, 0.1714], ["C", 0.3333, 0.1667, 0.1714], ["C", 0.5, 0.5, 0.1714], ["C", 0.6667, 0.8333, 0.1714], ["C", 0.5, 1.0, 0.1714], ["C", 0.6667, 0.3333, 0.1714], ["C", 0.8333, 0.6667, 0.1714], ["C", 0.8333, 0.1667, 0.1714], ["Si", 1.0, 0.5, 0.2111], ["Si", 0.1667, 0.8333, 0.2111], ["Si", 0.0, 0.0, 0.2111], ["Si", 0.1667, 0.3333, 0.2111], ["Si", 0.3333, 0.6667, 0.2111], ["Si", 0.3333, 0.1667, 0.2111], ["Si", 0.5, 0.5, 0.2111], ["Si", 0.6667, 0.8333, 0.2111], ["Si", 0.5, 1.0, 0.2111], ["Si", 0.6667, 0.3333, 0.2111], ["Si", 0.8333, 0.6667, 0.2111], ["Si", 0.8333, 0.1667, 0.2111], ["C", 0.1667, 0.6667, 0.2243], ["C", 0.3333, 0.0, 0.2243], ["C", 0.1667, 0.1667, 0.2243], ["C", 0.3333, 0.5, 0.2243], ["C", 0.5, 0.8333, 0.2243], ["C", 0.5, 0.3333, 0.2243], ["C", 0.6667, 0.6667, 0.2243], ["C", 0.8333, 0.0, 0.2243], ["C", 0.6667, 0.1667, 0.2243], ["C", 0.8333, 0.5, 0.2243], ["C", 0.0, 0.8333, 0.2243], ["C", 0.0, 0.3333, 0.2243], ["H", 0.1667, 0.6667, 0.2467], ["H", 0.3333, 0.0, 0.2467], ["H", 0.1667, 0.1667, 0.2467], ["H", 0.3333, 0.5, 0.2467], ["H", 0.5, 0.8333, 0.2467], ["H", 0.5, 0.3333, 0.2467], ["H", 0.6667, 0.6667, 0.2467], ["H", 0.8333, 0.0, 0.2467], ["H", 0.6667, 0.1667, 0.2467], ["H", 0.8333, 0.5, 0.2467], ["H", 0.0, 0.8333, 0.2467], ["H", 0.0, 0.3333, 0.2467], ["O", 0.7605, 0.7947, 0.7618], ["O", 0.0067, 0.5014, 0.963], ["O", 0.6731, 0.327, 0.9647], ["O", 0.5792, 0.3799, 0.9144], ["Sr", 0.31, 0.2862, 0.6441], ["Sr", 0.9227, 0.3551, 0.7891], ["O", 0.9616, 0.979, 0.9666], ["Sr", 0.6856, 0.6771, 0.7088], ["O", 0.061, 0.9622, 0.8388], ["O", 0.803, 0.2171, 0.6703], ["O", 0.5011, 0.4834, 0.7406], ["Y", 0.6945, 0.2091, 0.6318], ["O", 0.9057, 0.5838, 0.787], ["O", 0.526, 0.4429, 0.6765], ["O", 0.2163, 0.8828, 0.902], ["O", 0.8512, 0.1723, 0.6103], ["O", 0.0505, 0.4719, 0.7121], ["O", 0.6025, 0.607, 0.8581], ["Y", 0.9397, 0.0061, 0.7529], ["O", 0.6677, 0.3645, 0.6094], ["Y", 0.0113, 0.6675, 0.6354], ["Y", 0.4429, 0.2984, 0.7121], ["O", 0.1964, 0.1943, 0.7202], ["O", 0.042, 0.1755, 0.6601], ["Y", 0.0508, 0.2642, 0.7015], ["O", 0.8776, 0.5781, 0.8859], ["Y", 0.2658, 0.6884, 0.6984], ["O", 0.1797, 0.2429, 0.9155], ["O", 0.169, 0.5261, 0.908], ["O", 0.7858, 0.987, 0.8377], ["Sr", 0.1347, 0.0076, 0.933], ["O", 0.8343, 0.5026, 0.6617], ["O", 0.3253, 0.6748, 0.6082], ["Sr", 0.8369, 0.7728, 0.8092], ["O", 0.823, 0.6589, 0.9642], ["O", 0.9986, 0.4933, 0.6088], ["O", 0.4729, 0.7483, 0.72], ["O", 0.1543, 0.8007, 0.6688], ["O", 0.8632, 0.8577, 0.899], ["Y", 0.6021, 0.0187, 0.8217], ["Y", 0.8188, 0.3941, 0.7018], ["Y", 0.8549, 0.9772, 0.6376], ["O", 0.5732, 0.9308, 0.7768], ["O", 0.8702, 0.1273, 0.726], ["Y", 0.6451, 0.4413, 0.771], ["O", 0.3362, 0.1778, 0.9645], ["O", 0.5073, 0.545, 0.9657], ["O", 0.9543, 0.8645, 0.7177], ["O", 0.3996, 0.217, 0.7695], ["O", 0.4958, 0.5141, 0.6114], ["O", 0.3715, 0.9782, 0.805], ["Sr", 0.2707, 0.3503, 0.7692], ["O", 0.1967, 0.3617, 0.9668], ["O", 0.3193, 0.5813, 0.7894], ["Y", 0.4227, 0.5419, 0.8285], ["O", 0.1711, 0.834, 0.608], ["Y", 0.0202, 0.4889, 0.8747], ["Y", 0.6701, 0.544, 0.641], ["O", 0.2758, 0.2949, 0.8247], ["Y", 0.4715, 0.7045, 0.6405], ["Sr", 0.6304, 0.007, 0.703], ["O", 0.4878, 0.9608, 0.9653], ["Sr", 0.2157, 0.7224, 0.8066], ["Y", 0.6731, 0.826, 0.8718], ["Sr", 0.6267, 0.1281, 0.9281], ["Y", 0.1669, 0.961, 0.7008], ["O", 0.0199, 0.1713, 0.7882], ["O", 0.0038, 0.9928, 0.6086], ["Y", 0.5242, 0.7146, 0.7639], ["O", 0.5181, 0.0194, 0.6102], ["O", 0.8461, 0.6763, 0.6094], ["Sr", 0.7374, 0.8142, 0.9422], ["O", 0.0656, 0.9147, 0.7773], ["O", 0.8352, 0.1602, 0.9633], ["Y", 0.3344, 0.9647, 0.6402], ["O", 0.1783, 0.3347, 0.6075], ["O", 0.5372, 0.8606, 0.9041], ["O", 0.1608, 0.8379, 0.9655], ["O", 0.3499, 0.1163, 0.674], ["Y", 0.0628, 0.3721, 0.6377], ["O", 0.2485, 0.5223, 0.6641], ["Y", 0.4974, 0.0799, 0.764], ["Y", 0.3787, 0.8732, 0.8735], ["Y", 0.0248, 0.8104, 0.8751], ["Y", 0.3861, 0.3593, 0.9359], ["Y", 0.0393, 0.3248, 0.933], ["O", 0.8583, 0.33, 0.9097], ["Y", 0.9882, 0.7227, 0.7491], ["O", 0.7897, 0.5326, 0.7312], ["O", 0.5943, 0.2111, 0.7226], ["O", 0.1492, 0.7105, 0.8541], ["Y", 0.0233, 0.1645, 0.8344], ["O", 0.5368, 0.0896, 0.8603], ["O", 0.6685, 0.2415, 0.7904], ["Sr", 0.6286, 0.3887, 0.867], ["O", 0.3411, 0.1474, 0.61], ["O", 0.5819, 0.5636, 0.7982], ["O", 0.7062, 0.7618, 0.6593], ["O", 0.2134, 0.8268, 0.7287], ["Sr", 0.2729, 0.7366, 0.9379], ["O", 0.6625, 0.8472, 0.6094], ["O", 0.4486, 0.8661, 0.6651], ["Y", 0.8077, 0.489, 0.9319], ["O", 0.9896, 0.3497, 0.8377], ["O", 0.4696, 0.7861, 0.8409], ["Y", 0.2377, 0.0736, 0.8058]]}, "structure_after_r2scan": {"lattice_angstrom": [[9.228, 5.328, 0.0], [-9.228, 5.328, 0.0], [0.0, 0.0, 47.713]], "sites_fractional": [["Si", 0.0002, 0.4976, 0.5733], ["Si", 0.1661, 0.8322, 0.5734], ["Si", 0.0019, 0.9987, 0.5747], ["Si", 0.1697, 0.3325, 0.5737], ["Si", 0.3304, 0.6688, 0.5741], ["Si", 0.3338, 0.1611, 0.576], ["Si", 0.4961, 0.5013, 0.5758], ["Si", 0.6639, 0.8348, 0.5748], ["Si", 0.5017, 0.0011, 0.5751], ["Si", 0.665, 0.3405, 0.5741], ["Si", 0.8343, 0.6694, 0.5744], ["Si", 0.8375, 0.1669, 0.5745], ["C", 0.164, 0.6653, 0.5605], ["C", 0.3348, 0.9982, 0.5613], ["C", 0.1688, 0.1651, 0.5617], ["C", 0.3333, 0.5022, 0.5613], ["C", 0.4996, 0.8351, 0.5612], ["C", 0.4963, 0.3339, 0.562], ["C", 0.6654, 0.667, 0.5623], ["C", 0.8337, 0.9997, 0.5617], ["C", 0.6693, 0.1707, 0.5628], ["C", 0.8343, 0.5021, 0.5612], ["C", 0.0001, 0.8333, 0.5608], ["C", 0.0013, 0.3319, 0.561], ["Si", 0.1661, 0.6663, 0.5213], ["Si", 0.3337, 0.9996, 0.5218], ["Si", 0.1673, 0.1661, 0.522], ["Si", 0.3337, 0.5004, 0.5218], ["Si", 0.4997, 0.8338, 0.5218], ["Si", 0.4986, 0.3334, 0.5221], ["Si", 0.6661, 0.6665, 0.5222], ["Si", 0.8334, 0.9999, 0.5219], ["Si", 0.6671, 0.1673, 0.5222], ["Si", 0.8336, 0.5006, 0.5216], ["Si", 0.9998, 0.8332, 0.5216], ["Si", 0.0002, 0.3328, 0.5215], ["C", 0.1667, 0.5, 0.5085], ["C", 0.3333, 0.8333, 0.5085], ["C", 0.1667, 1.0, 0.5085], ["C", 0.3333, 0.3333, 0.5085], ["C", 0.5, 0.6667, 0.5085], ["C", 0.5, 0.1667, 0.5085], ["C", 0.6667, 0.5, 0.5085], ["C", 0.8333, 0.8333, 0.5085], ["C", 0.6667, 1.0, 0.5085], ["C", 0.8333, 0.3333, 0.5085], ["C", 0.0, 0.6667, 0.5085], ["C", 0.0, 0.1667, 0.5085], ["Si", 0.1667, 0.5, 0.4688], ["Si", 0.3333, 0.8333, 0.4688], ["Si", 0.1667, 1.0, 0.4688], ["Si", 0.3333, 0.3333, 0.4688], ["Si", 0.5, 0.6667, 0.4688], ["Si", 0.5, 0.1667, 0.4688], ["Si", 0.6667, 0.5, 0.4688], ["Si", 0.8333, 0.8333, 0.4688], ["Si", 0.6667, 1.0, 0.4688], ["Si", 0.8333, 0.3333, 0.4688], ["Si", 0.0, 0.6667, 0.4688], ["Si", 0.0, 0.1667, 0.4688], ["C", 0.1667, 0.6667, 0.4556], ["C", 0.3333, 0.0, 0.4556], ["C", 0.1667, 0.1667, 0.4556], ["C", 0.3333, 0.5, 0.4556], ["C", 0.5, 0.8333, 0.4556], ["C", 0.5, 0.3333, 0.4556], ["C", 0.6667, 0.6667, 0.4556], ["C", 0.8333, 0.0, 0.4556], ["C", 0.6667, 0.1667, 0.4556], ["C", 0.8333, 0.5, 0.4556], ["C", 0.0, 0.8333, 0.4556], ["C", 0.0, 0.3333, 0.4556], ["Si", 0.1667, 0.6667, 0.416], ["Si", 0.3333, 0.0, 0.416], ["Si", 0.1667, 0.1667, 0.416], ["Si", 0.3333, 0.5, 0.416], ["Si", 0.5, 0.8333, 0.416], ["Si", 0.5, 0.3333, 0.416], ["Si", 0.6667, 0.6667, 0.416], ["Si", 0.8333, 0.0, 0.416], ["Si", 0.6667, 0.1667, 0.416], ["Si", 0.8333, 0.5, 0.416], ["Si", 0.0, 0.8333, 0.416], ["Si", 0.0, 0.3333, 0.416], ["C", 1.0, 0.5, 0.403], ["C", 0.1667, 0.8333, 0.403], ["C", 0.0, 0.0, 0.403], ["C", 0.1667, 0.3333, 0.403], ["C", 0.3333, 0.6667, 0.403], ["C", 0.3333, 0.1667, 0.403], ["C", 0.5, 0.5, 0.403], ["C", 0.6667, 0.8333, 0.403], ["C", 0.5, 1.0, 0.403], ["C", 0.6667, 0.3333, 0.403], ["C", 0.8333, 0.6667, 0.403], ["C", 0.8333, 0.1667, 0.403], ["Si", 1.0, 0.5, 0.3633], ["Si", 0.1667, 0.8333, 0.3633], ["Si", 0.0, 0.0, 0.3633], ["Si", 0.1667, 0.3333, 0.3633], ["Si", 0.3333, 0.6667, 0.3633], ["Si", 0.3333, 0.1667, 0.3633], ["Si", 0.5, 0.5, 0.3633], ["Si", 0.6667, 0.8333, 0.3633], ["Si", 0.5, 1.0, 0.3633], ["Si", 0.6667, 0.3333, 0.3633], ["Si", 0.8333, 0.6667, 0.3633], ["Si", 0.8333, 0.1667, 0.3633], ["C", 0.1667, 0.6667, 0.3501], ["C", 0.3333, 0.0, 0.3501], ["C", 0.1667, 0.1667, 0.3501], ["C", 0.3333, 0.5, 0.3501], ["C", 0.5, 0.8333, 0.3501], ["C", 0.5, 0.3333, 0.3501], ["C", 0.6667, 0.6667, 0.3501], ["C", 0.8333, 0.0, 0.3501], ["C", 0.6667, 0.1667, 0.3501], ["C", 0.8333, 0.5, 0.3501], ["C", 0.0, 0.8333, 0.3501], ["C", 0.0, 0.3333, 0.3501], ["H", 0.1667, 0.6667, 0.3276], ["H", 0.3333, 0.0, 0.3276], ["H", 0.1667, 0.1667, 0.3276], ["H", 0.3333, 0.5, 0.3276], ["H", 0.5, 0.8333, 0.3276], ["H", 0.5, 0.3333, 0.3276], ["H", 0.6667, 0.6667, 0.3276], ["H", 0.8333, 0.0, 0.3276], ["H", 0.6667, 0.1667, 0.3276], ["H", 0.8333, 0.5, 0.3276], ["H", 0.0, 0.8333, 0.3276], ["H", 0.0, 0.3333, 0.3276], ["Si", 0.9978, 0.4955, 0.997], ["Si", 0.1655, 0.8375, 0.9988], ["Si", 0.9942, 0.9949, 0.999], ["Si", 0.1679, 0.3336, 0.9998], ["Si", 0.3309, 0.6622, 0.0087], ["Si", 0.3334, 0.1675, 0.9982], ["Si", 0.5023, 0.5074, 0.9986], ["Si", 0.6681, 0.8336, 0.0094], ["Si", 0.4961, 0.9952, 0.9983], ["Si", 0.6659, 0.3297, 0.998], ["Si", 0.8367, 0.6642, 0.9978], ["Si", 0.8306, 0.1656, 0.9972], ["C", 0.165, 0.666, 0.012], ["C", 0.334, 0.001, 0.0125], ["C", 0.1642, 0.1641, 0.0122], ["C", 0.3346, 0.4985, 0.0144], ["C", 0.4986, 0.8311, 0.0145], ["C", 0.5007, 0.3371, 0.0115], ["C", 0.6703, 0.6672, 0.0131], ["C", 0.8323, 0.0023, 0.0137], ["C", 0.6637, 0.1622, 0.012], ["C", 0.8338, 0.4978, 0.012], ["C", 0.998, 0.8312, 0.013], ["C", 0.9989, 0.3315, 0.012], ["Si", 0.165, 0.666, 0.053], ["Si", 0.3337, 0.0017, 0.0519], ["Si", 0.166, 0.1653, 0.0519], ["Si", 0.3332, 0.4983, 0.0538], ["Si", 0.4998, 0.834, 0.0547], ["Si", 0.5001, 0.3337, 0.0515], ["Si", 0.6681, 0.6657, 0.0534], ["Si", 0.8343, 0.0016, 0.0535], ["Si", 0.666, 0.1666, 0.0517], ["Si", 0.8337, 0.4992, 0.0516], ["Si", 0.0001, 0.8332, 0.0521], ["Si", 0.9984, 0.3325, 0.0517], ["C", 0.1667, 0.5, 0.0659], ["C", 0.3333, 0.8333, 0.0659], ["C", 0.1667, 1.0, 0.0659], ["C", 0.3333, 0.3333, 0.0659], ["C", 0.5, 0.6667, 0.0659], ["C", 0.5, 0.1667, 0.0659], ["C", 0.6667, 0.5, 0.0659], ["C", 0.8333, 0.8333, 0.0659], ["C", 0.6667, 1.0, 0.0659], ["C", 0.8333, 0.3333, 0.0659], ["C", 0.0, 0.6667, 0.0659], ["C", 0.0, 0.1667, 0.0659], ["Si", 0.1667, 0.5, 0.1055], ["Si", 0.3333, 0.8333, 0.1055], ["Si", 0.1667, 1.0, 0.1055], ["Si", 0.3333, 0.3333, 0.1055], ["Si", 0.5, 0.6667, 0.1055], ["Si", 0.5, 0.1667, 0.1055], ["Si", 0.6667, 0.5, 0.1055], ["Si", 0.8333, 0.8333, 0.1055], ["Si", 0.6667, 1.0, 0.1055], ["Si", 0.8333, 0.3333, 0.1055], ["Si", 0.0, 0.6667, 0.1055], ["Si", 0.0, 0.1667, 0.1055], ["C", 0.1667, 0.6667, 0.1188], ["C", 0.3333, 0.0, 0.1188], ["C", 0.1667, 0.1667, 0.1188], ["C", 0.3333, 0.5, 0.1188], ["C", 0.5, 0.8333, 0.1188], ["C", 0.5, 0.3333, 0.1188], ["C", 0.6667, 0.6667, 0.1188], ["C", 0.8333, 0.0, 0.1188], ["C", 0.6667, 0.1667, 0.1188], ["C", 0.8333, 0.5, 0.1188], ["C", 0.0, 0.8333, 0.1188], ["C", 0.0, 0.3333, 0.1188], ["Si", 0.1667, 0.6667, 0.1583], ["Si", 0.3333, 0.0, 0.1583], ["Si", 0.1667, 0.1667, 0.1583], ["Si", 0.3333, 0.5, 0.1583], ["Si", 0.5, 0.8333, 0.1583], ["Si", 0.5, 0.3333, 0.1583], ["Si", 0.6667, 0.6667, 0.1583], ["Si", 0.8333, 0.0, 0.1583], ["Si", 0.6667, 0.1667, 0.1583], ["Si", 0.8333, 0.5, 0.1583], ["Si", 0.0, 0.8333, 0.1583], ["Si", 0.0, 0.3333, 0.1583], ["C", 1.0, 0.5, 0.1714], ["C", 0.1667, 0.8333, 0.1714], ["C", 0.0, 0.0, 0.1714], ["C", 0.1667, 0.3333, 0.1714], ["C", 0.3333, 0.6667, 0.1714], ["C", 0.3333, 0.1667, 0.1714], ["C", 0.5, 0.5, 0.1714], ["C", 0.6667, 0.8333, 0.1714], ["C", 0.5, 1.0, 0.1714], ["C", 0.6667, 0.3333, 0.1714], ["C", 0.8333, 0.6667, 0.1714], ["C", 0.8333, 0.1667, 0.1714], ["Si", 1.0, 0.5, 0.2111], ["Si", 0.1667, 0.8333, 0.2111], ["Si", 0.0, 0.0, 0.2111], ["Si", 0.1667, 0.3333, 0.2111], ["Si", 0.3333, 0.6667, 0.2111], ["Si", 0.3333, 0.1667, 0.2111], ["Si", 0.5, 0.5, 0.2111], ["Si", 0.6667, 0.8333, 0.2111], ["Si", 0.5, 1.0, 0.2111], ["Si", 0.6667, 0.3333, 0.2111], ["Si", 0.8333, 0.6667, 0.2111], ["Si", 0.8333, 0.1667, 0.2111], ["C", 0.1667, 0.6667, 0.2243], ["C", 0.3333, 0.0, 0.2243], ["C", 0.1667, 0.1667, 0.2243], ["C", 0.3333, 0.5, 0.2243], ["C", 0.5, 0.8333, 0.2243], ["C", 0.5, 0.3333, 0.2243], ["C", 0.6667, 0.6667, 0.2243], ["C", 0.8333, 0.0, 0.2243], ["C", 0.6667, 0.1667, 0.2243], ["C", 0.8333, 0.5, 0.2243], ["C", 0.0, 0.8333, 0.2243], ["C", 0.0, 0.3333, 0.2243], ["H", 0.1667, 0.6667, 0.2467], ["H", 0.3333, 0.0, 0.2467], ["H", 0.1667, 0.1667, 0.2467], ["H", 0.3333, 0.5, 0.2467], ["H", 0.5, 0.8333, 0.2467], ["H", 0.5, 0.3333, 0.2467], ["H", 0.6667, 0.6667, 0.2467], ["H", 0.8333, 0.0, 0.2467], ["H", 0.6667, 0.1667, 0.2467], ["H", 0.8333, 0.5, 0.2467], ["H", 0.0, 0.8333, 0.2467], ["H", 0.0, 0.3333, 0.2467], ["O", 0.739, 0.761, 0.7627], ["O", 0.0054, 0.4982, 0.963], ["O", 0.6701, 0.3202, 0.9645], ["O", 0.5739, 0.3721, 0.9145], ["Sr", 0.2959, 0.2692, 0.6442], ["Sr", 0.9162, 0.3396, 0.7921], ["O", 0.9612, 0.9779, 0.9661], ["Sr", 0.669, 0.6494, 0.7082], ["O", 0.0434, 0.9346, 0.8392], ["O", 0.777, 0.1799, 0.671], ["O", 0.4831, 0.452, 0.7395], ["Y", 0.6881, 0.203, 0.6321], ["O", 0.8668, 0.5451, 0.7865], ["O", 0.5245, 0.4134, 0.6759], ["O", 0.2077, 0.8617, 0.9026], ["O", 0.846, 0.1687, 0.6102], ["O", 0.0308, 0.434, 0.7078], ["O", 0.6015, 0.584, 0.8548], ["Y", 0.9182, 0.9713, 0.7543], ["O", 0.6635, 0.3577, 0.6085], ["Y", 0.0006, 0.6544, 0.6342], ["Y", 0.4264, 0.2657, 0.7112], ["O", 0.1787, 0.1634, 0.7201], ["O", 0.0312, 0.1612, 0.6595], ["Y", 0.0234, 0.2229, 0.7019], ["O", 0.8694, 0.5592, 0.8854], ["Y", 0.2528, 0.6619, 0.6968], ["O", 0.1755, 0.2333, 0.9158], ["O", 0.1638, 0.5149, 0.9084], ["O", 0.7694, 0.9571, 0.8377], ["Sr", 0.133, 0.997, 0.9331], ["O", 0.8244, 0.4663, 0.6583], ["O", 0.3244, 0.678, 0.6077], ["Sr", 0.8104, 0.7276, 0.8104], ["O", 0.8214, 0.6545, 0.9639], ["O", 0.999, 0.4875, 0.6081], ["O", 0.4544, 0.7156, 0.7197], ["O", 0.1396, 0.7799, 0.6681], ["O", 0.8517, 0.8343, 0.8986], ["Y", 0.5925, 0.9985, 0.8229], ["Y", 0.8008, 0.3664, 0.7], ["Y", 0.8435, 0.9632, 0.6372], ["O", 0.5213, 0.874, 0.7801], ["O", 0.8431, 0.0774, 0.7253], ["Y", 0.6276, 0.408, 0.7695], ["O", 0.3332, 0.1722, 0.9642], ["O", 0.5055, 0.5426, 0.9654], ["O", 0.9369, 0.8337, 0.7187], ["O", 0.3863, 0.185, 0.7696], ["O", 0.4915, 0.5072, 0.6109], ["O", 0.3663, 0.9669, 0.8081], ["Sr", 0.253, 0.3122, 0.7687], ["O", 0.1976, 0.362, 0.9668], ["O", 0.2996, 0.5386, 0.7895], ["Y", 0.4065, 0.5034, 0.8282], ["O", 0.1614, 0.8249, 0.6077], ["Y", 0.0132, 0.4706, 0.8752], ["Y", 0.6604, 0.5248, 0.6398], ["O", 0.2569, 0.2611, 0.8243], ["Y", 0.4636, 0.6891, 0.6395], ["Sr", 0.608, 0.9769, 0.7026], ["O", 0.4869, 0.9522, 0.9657], ["Sr", 0.2449, 0.7127, 0.8084], ["Y", 0.6597, 0.7965, 0.8716], ["Sr", 0.624, 0.1166, 0.9284], ["Y", 0.1485, 0.9308, 0.7013], ["O", 0.9989, 0.1444, 0.7883], ["O", 0.9983, 0.9892, 0.6086], ["Y", 0.5023, 0.6742, 0.7635], ["O", 0.5131, 0.0139, 0.6101], ["O", 0.838, 0.6691, 0.6092], ["Sr", 0.7326, 0.8077, 0.942], ["O", 0.0483, 0.884, 0.7778], ["O", 0.8331, 0.1568, 0.9635], ["Y", 0.3253, 0.947, 0.6399], ["O", 0.173, 0.3311, 0.6078], ["O", 0.5308, 0.8325, 0.9051], ["O", 0.1603, 0.8341, 0.9656], ["O", 0.3306, 0.0917, 0.6743], ["Y", 0.0534, 0.3613, 0.6381], ["O", 0.2496, 0.5115, 0.6618], ["Y", 0.484, 0.0495, 0.7653], ["Y", 0.3697, 0.8456, 0.8754], ["Y", 0.0178, 0.7898, 0.8751], ["Y", 0.3817, 0.3538, 0.9362], ["Y", 0.0352, 0.315, 0.9338], ["O", 0.8529, 0.3185, 0.9103], ["Y", 0.9699, 0.6929, 0.7497], ["O", 0.7755, 0.505, 0.7299], ["O", 0.5778, 0.183, 0.7233], ["O", 0.1407, 0.6897, 0.8541], ["Y", 0.0039, 0.1325, 0.8344], ["O", 0.5317, 0.0614, 0.8628], ["O", 0.6613, 0.2007, 0.7909], ["Sr", 0.6253, 0.3674, 0.8678], ["O", 0.3386, 0.1424, 0.6099], ["O", 0.5561, 0.5229, 0.7966], ["O", 0.6954, 0.7407, 0.6587], ["O", 0.1897, 0.7893, 0.728], ["Sr", 0.2639, 0.7207, 0.9395], ["O", 0.657, 0.8415, 0.609], ["O", 0.4302, 0.842, 0.6653], ["Y", 0.8025, 0.4808, 0.9321], ["O", 0.9761, 0.3213, 0.8399], ["O", 0.4519, 0.7544, 0.842], ["Y", 0.2192, 0.0427, 0.8065]]}, "definitions": "The barrier for holes is the channel's valence edge less the insulator's, and that for electrons is the insulator's conduction edge less the channel's. By our own rule, the glass's valence edge passes over one filled level for every 20 anions, which in oxides usually puts it 0.2 to 0.7 eV under the highest, and with nitrogen can put it further. Its conduction edge passes over up to as many empty levels that are spread over fewer than ten atoms.", "run_times": ["r²SCAN and HSE06 on the channel's crystal (8 atoms): 8 s on 16 vCPUs (Intel Xeon).", "melt, quench and vibrations of the glass with PET-MAD, 6 runs (101 atoms): 2,363 to 3,747 s each on 4 vCPUs (AMD EPYC).", "r²SCAN relaxation of the glass in the DFT code, 6 runs (101 atoms): 216 to 734 s each on 16 vCPUs (Intel Xeon).", "levels of the glass in the DFT code, once with HSE06 and twice with dielectric-dependent PBE0, 6 runs (101 atoms): 351 to 539 s each on 16 vCPUs (Intel Xeon).", "melt and quench of the insulator on the channel with PET-MAD, 10 runs (274 atoms): 1,150 to 2,114 s each on 16 vCPUs (AMD EPYC, Intel Xeon).", "r²SCAN relaxation of the stack in the DFT code, 10 runs (370 atoms): 335 to 698 s each on 16 vCPUs (Intel Xeon)."]}